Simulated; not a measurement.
{"film": "organosilicate glass (SiCOH) with two methyl groups to three Si", "guest": "Mg", "charge": "+2", "method": "Plane-wave PAW DFT in our DFT code, at Γ, in fixed periodic cells with one added atom of the guest. Many starts were proposed by a learned potential, and r²SCAN found every structure here, with a cutoff of 330 eV, coarse grids and a held total spin. Energies are single points at those structures, with a free spin and the program's search for lower electronic states, in r²SCAN, r²SCAN+rVV10 and PBEsol at 570 eV, and in HSE06 and DD-PBE0 at 510 eV. (The cutoffs are smooth, and the program's warnings quote their upper ends, 10% higher.) Another method may prefer another site, spin or path than r²SCAN's. DD-PBE0 is PBE0 with 1/ε∞ of exact exchange, here 0.48. A full shell with a wide gap was tested for a magnetic state only in r²SCAN. There is no spin–orbit coupling, and no thermal or zero-point term. A cell's highest filled and lowest empty Kohn–Sham levels are given where they lie at the guest, shifted for its images, which can put them outside the gap.", "cells": "The film is modelled by 5 periodic cells, with no surface, which were chosen from 12 for a low energy and a wide gap. Each was built from chosen groups, with no dangling bond, by Wooten, Winer and Weaire's bond switching on our own rough springs, at a chosen 1.45 g/cm³, so its chemistry is assumed, and a deposited film has more defects. The learned potential PET-MAD-S 1.6 then relaxed each, with or without a brief anneal, and kept whichever of 50 or more local disturbances lowered it, and r²SCAN+rVV10 relaxed it to zero stress. This record uses 4 of them.", "check_against_measurements": "This film and charge haven't been checked. In the method's main check, which it missed, singly charged ions' barriers in SiO₂ and As₂Se₃ were about a quarter too low. Six looser comparisons were from 56% too low to 31% too high, and four disputed or doubtful measurements were missed by factors of 2 to 9.", "known_errors": "Cells' barriers scatter by a median 21% of their mean. A missed chain leaves a barrier too high, and a missed site too low. Searched twice as hard from another seed, 11 barriers under 2.8 eV moved by a mean of 7% (37% at worst). Higher ones are usually too high: 11 moved by a mean of 12% (39% at worst), mostly downwards. The RPA, at r²SCAN's structures, differed from 113 full shells' barriers by a mean of 4%, and VASP's r²SCAN from 14 barriers by 1%. In cells four times as large, 9 barriers at charge +1 moved by a mean of 1.4%, and 3 other saddles weren't found again. Real films have rarer and deeper traps, and other defects, than a few small cells do.", "film_alone": {"atoms_in_a_cell": {"Si": 27, "C": 18, "O": 45, "H": 54}, "density_g_per_cm3": 1.6, "r²SCAN_permittivity_at_Γ_as_a_median_of_three_cells": {"static": 3.08, "optical": 2.09}, "gap_at_Γ_eV": {"r²SCAN": 6.3, "r²SCAN+rVV10": 6.16, "PBEsol": 5.66, "HSE06": 7.13, "DD-PBE0": 9.95}}, "definitions": "A cell's barrier is the highest top on the lowest chain of hops found that takes the guest from its lowest site to a site at least 10 Å away, and counts from the lowest site. The search, in r²SCAN, pulled the guest from the low sites in many directions, ran elastic bands between some of them, converged the saddles that mattered, and relaxed to both sides of each. The other methods were run only at the first site and r²SCAN's one or two highest tops, so they can miss their own highest. It's that atom's own barrier, with no field and no other defect. The charge is the whole cell's, and the barrier has no correction for its images. The film's strain energy is that of its atoms as they stand, with the guest taken away, over the untouched film. Its lasting change compares the last site with the first, each emptied and relaxed. Two of the film's atoms count as bonded up to 0.33 Å over their covalent radii's sum, unless both are Si, Ge, B or P and they share two or more N, O or C neighbours. A bond is listed as broken or made only if their distance also changes by over 0.5 Å, and a metal's contacts with metals, Si or Ge aren't listed.", "this_charge's_mean_energy_over_the_stablest_at_mid-gap_eV": {"r²SCAN": 0.0, "HSE06": 0.0}, "mean_barrier_eV": {"r²SCAN+rVV10": 2.04, "PBEsol": 1.98, "HSE06": 2.0, "DD-PBE0": 2.09}, "methods_spread_percent_of_r²SCAN's": 5, "methods_agree_on_the_cells'_order": true, "rates": {"about": "log₁₀ of the rate a second of such a move, from each method's mean barrier, with an assumed prefactor of 10¹³ a second, no field, and the film and the charge unchanged. An error of 0.2 eV is 1.5 powers of ten at 400 °C.", "100 °C": {"r²SCAN": -14.3, "r²SCAN+rVV10": -14.6, "PBEsol": -13.7, "HSE06": -14.0, "DD-PBE0": -15.2, "r²SCAN's_slowest_and_fastest_cells": [-23.4, -4.9]}, "400 °C": {"r²SCAN": -2.1, "r²SCAN+rVV10": -2.3, "PBEsol": -1.8, "HSE06": -2.0, "DD-PBE0": -2.6, "r²SCAN's_slowest_and_fastest_cells": [-7.2, 3.1]}}, "by_cell": {"cell 1": {"search": "143 pulls and 3 bands met 66 sites and 12 converged saddles, in 6,668 force calls, of which the last 3,796 gained little or nothing.", "barrier_eV": {"r²SCAN+rVV10": 2.05, "PBEsol": 1.87, "HSE06": 1.93, "DD-PBE0": 2.03}, "r²SCAN": {"lowest_site": {"film's_bonds_changed": "none", "guest's_Bader_charge_e": 1.78, "cell's_moment_μB": 0, "film's_strain_energy_eV": 1.8, "atoms_within_3.6_Å_of_the_guest_xyz": "O -0.45 0.49 -1.90; O 0.57 -0.70 1.82; O -1.71 -0.09 1.12; O 0.33 -1.69 -1.15; H 0.24 2.25 0.45; H 1.84 1.88 -0.35; C 1.34 2.34 0.50; Si -0.91 -0.42 2.56; Si 0.03 -0.96 -2.63; H 1.71 1.92 1.44; Si 1.75 -1.91 1.82; O 2.94 -1.24 0.96; Si -0.84 1.96 -2.57; O 1.06 -3.09 0.93; Si 0.89 -3.24 -0.68; Si -3.36 0.27 0.88; O -0.86 0.97 3.33; O -1.89 2.64 -1.56"}, "highest_top": {"distance_from_the_lowest_site_Å": 9.6, "film's_bonds_changed_since_then": "none", "neighbours_Å": "O 1.98, O 1.98, O 2.14, H 2.17", "guest's_Bader_charge_e": 1.79, "cell's_moment_μB": 0, "lowest_empty_level": {"over_the_film's_valence_edge_eV": 2.69, "share_on_the_guest": 0.36}, "film's_strain_energy_eV": 2.03}, "hops": [{"top_eV": 1.63, "top_is": "the highest point of a pull or a band, as no saddle converged", "neighbours_at_the_top_Å": "O 2.04, O 2.05, O 2.15, H 2.18, O 2.41", "next_site_eV": 0.61, "neighbours_there_Å": "O 2.07, O 2.12, H 2.22, O 2.26, H 2.27, O 2.31, O 2.31", "guest_moves_Å": 5.0, "film's_largest_move_Å": 1.4, "lesser_sites_passed": 3}, {"top_eV": 1.09, "neighbours_at_the_top_Å": "O 2.10, O 2.16, O 2.21, H 2.29, O 2.41", "next_site_eV": 0.49, "neighbours_there_Å": "O 2.07, O 2.08, O 2.09, O 2.17, O 2.19", "guest_moves_Å": 2.0, "film's_largest_move_Å": 2.1, "lesser_sites_passed": 1}, {"top_eV": 1.83, "next_site_eV": 1.58, "neighbours_there_Å": "O 2.03, O 2.10, O 2.13, O 2.16", "guest_moves_Å": 3.8, "film's_largest_move_Å": 1.5, "lesser_sites_passed": 1}, {"neighbours_at_the_top_Å": "O 1.98, O 1.98, O 2.14, H 2.17", "next_site_eV": 0.56, "neighbours_there_Å": "O 2.03, O 2.07, O 2.13, O 2.15, O 2.21", "guest_moves_Å": 3.7, "film's_largest_move_Å": 2.3}], "film's_bonds_changed_at_the_end": "none", "lasting_change_in_the_film_eV": 0.0}}, "cell 2": {"search": "5 paths that a learned potential proposed, 239 pulls and 12 bands met 134 sites and 38 converged saddles, in 14,094 force calls, of which the last 3,808 gained little or nothing.", "barrier_eV": {"r²SCAN+rVV10": 2.74, "PBEsol": 2.66, "HSE06": 2.64, "DD-PBE0": 2.77}, "r²SCAN": {"lowest_site": {"film's_bonds_changed": "none", "neighbours_Å": "O 2.09, O 2.10, O 2.11, O 2.12, O 2.14, O 2.31", "guest's_Bader_charge_e": 1.78, "cell's_moment_μB": 0, "film's_strain_energy_eV": 2.15, "atoms_within_3.6_Å_of_the_guest_xyz": "O -0.37 1.51 1.40; O -0.24 -0.91 -1.87; O 1.46 0.71 -1.34; O -1.98 0.71 -0.31; O 1.54 -0.94 1.15; O -0.85 -1.38 1.65; Si -2.04 1.49 1.17; Si 1.02 -0.20 -2.66; Si 0.61 -2.17 1.83; Si 2.60 0.12 1.89; O 3.08 1.07 0.68; Si -1.36 -2.13 -2.20; Si 2.94 1.40 -0.91; Si -3.27 -0.07 -1.05; Si 0.42 1.96 2.83; O -2.72 -1.50 -1.57; O -2.68 0.43 2.20; O 1.70 0.97 2.93; O 0.68 -3.40 0.81; Si -2.14 -1.05 2.67"}, "highest_top": {"distance_from_the_lowest_site_Å": 6.6, "film's_bonds_changed_since_then": "none", "neighbours_Å": "O 1.99, H 2.04, O 2.14, H 2.22", "guest's_Bader_charge_e": 1.8, "cell's_moment_μB": 0, "lowest_empty_level": {"over_the_film's_valence_edge_eV": 2.09, "share_on_the_guest": 0.6}, "film's_strain_energy_eV": 1.98, "atoms_within_3.6_Å_of_the_guest_xyz": "O -1.97 0.23 -0.11; H 0.56 1.94 -0.30; O -0.71 0.49 1.96; H 1.42 1.21 1.20; C 1.48 1.81 0.29; Si -2.08 1.13 1.30; H 2.32 1.53 -0.36; O -0.10 0.63 -2.94; O 0.67 -1.50 2.52; Si -0.57 -0.68 3.17; O -1.82 2.62 0.82; Si -3.06 0.48 -1.38"}, "hops": [{"neighbours_at_the_top_Å": "O 1.95, O 2.07, O 2.08, O 2.19, O 2.19, O 2.32, O 2.48", "next_site_eV": 1.72, "guest_moves_Å": 4.5, "film's_largest_move_Å": 2.3, "lesser_sites_passed": 2}, {"top_is": "the highest point of a pull or a band, as no saddle converged", "neighbours_at_the_top_Å": "O 1.99, H 2.04, O 2.14, H 2.22", "next_site_eV": 2.09, "neighbours_there_Å": "O 2.03, O 2.05, O 2.11, H 2.11, H 2.20", "guest_moves_Å": 2.9, "film's_largest_move_Å": 1.3}, {"top_eV": 2.26, "neighbours_at_the_top_Å": "O 1.97, O 2.00, H 2.09, H 2.15", "next_site_eV": 1.74, "guest_moves_Å": 1.9, "film's_largest_move_Å": 1.2}, {"neighbours_at_the_top_Å": "O 1.99, O 2.03, H 2.10, H 2.18, O 2.35", "next_site_eV": 1.72, "guest_moves_Å": 1.8, "film's_largest_move_Å": 1.3}, {"top_eV": 2.64, "top_is": "the highest point of a pull or a band, as no saddle converged", "next_site_eV": 2.25, "neighbours_there_Å": "O 1.96, O 2.01, H 2.18", "guest_moves_Å": 1.8, "film's_largest_move_Å": 2.3}], "film's_bonds_changed_at_the_end": "none", "lasting_change_in_the_film_eV": 0.0}}, "cell 3": {"search": "14 paths that a learned potential proposed, 210 pulls and 7 bands met 129 sites and 48 converged saddles, in 11,593 force calls, of which the last 4,243 gained little or nothing.", "barrier_eV": {"r²SCAN": 1.33, "r²SCAN+rVV10": 1.28, "PBEsol": 1.39, "HSE06": 1.43, "DD-PBE0": 1.48}, "r²SCAN": {"lowest_site": {"film's_bonds_changed": "none", "neighbours_Å": "O 2.05, O 2.09, O 2.09, O 2.14, O 2.18", "guest's_Bader_charge_e": 1.79, "cell's_moment_μB": 0, "film's_strain_energy_eV": 2.32}, "highest_top": {"distance_from_the_lowest_site_Å": 10.4, "film's_bonds_changed_since_then": "none", "neighbours_Å": "O 1.98, O 2.07, O 2.13, H 2.22, H 2.25", "guest's_Bader_charge_e": 1.78, "cell's_moment_μB": 0, "lowest_empty_level": {"over_the_film's_valence_edge_eV": 3.26, "share_on_the_guest": 0.27}, "film's_strain_energy_eV": 1.97, "atoms_within_3.6_Å_of_the_guest_xyz": "O -1.32 1.45 -0.22; O -0.17 -1.72 1.14; O -0.46 -1.64 -1.28; H 1.56 0.18 1.57; H 1.76 1.40 0.17; C 1.95 1.15 1.23; Si 0.30 -2.63 -0.18; H 0.26 0.58 -2.86; O 1.85 -2.28 -0.41; Si -2.72 0.95 -1.11; O -2.14 -0.48 2.16; O -2.15 -0.02 -2.24; Si -1.60 2.57 1.04; O -0.28 2.56 1.94; Si -1.47 -1.96 2.20; H 1.77 1.45 -2.41; Si -1.71 -1.59 -2.41; H 3.04 1.03 1.27; C 1.26 0.88 -3.20; O -3.56 0.13 0.01"}, "hops": [{"top_eV": 0.84, "next_site_eV": 0.47, "neighbours_there_Å": "O 2.03, O 2.04, O 2.04, O 2.13", "guest_moves_Å": 2.5, "film's_largest_move_Å": 2.2, "lesser_sites_passed": 4}, {"top_eV": 1.12, "top_is": "the highest point of a pull or a band, as no saddle converged", "neighbours_at_the_top_Å": "O 1.99, O 2.00, H 2.19, O 2.27", "next_site_eV": 0.69, "neighbours_there_Å": "O 1.95, O 1.98, H 2.12, O 2.13, H 2.24, O 2.60", "guest_moves_Å": 2.5, "film's_largest_move_Å": 1.4, "lesser_sites_passed": 2}, {"top_eV": 1.02, "next_site_eV": 0.39, "neighbours_there_Å": "O 2.10, O 2.16, O 2.18, O 2.20, O 2.21, H 2.28", "guest_moves_Å": 3.3, "film's_largest_move_Å": 2.7, "lesser_sites_passed": 3}, {"top_eV": 0.79, "next_site_eV": 0.52, "neighbours_there_Å": "O 1.99, O 2.00, O 2.05, O 2.08, O 2.42", "guest_moves_Å": 2.1, "film's_largest_move_Å": 1.5, "lesser_sites_passed": 2}, {"top_eV": 0.81, "top_is": "the highest point of a pull or a band, as no saddle converged", "neighbours_at_the_top_Å": "O 2.03, O 2.04, O 2.10, O 2.24, O 2.52", "next_site_eV": 0.41, "guest_moves_Å": 2.0, "film's_largest_move_Å": 2.8, "lesser_sites_passed": 3}, {"top_eV": 1.33, "neighbours_at_the_top_Å": "O 1.98, O 2.07, O 2.13, H 2.22, H 2.25", "next_site_eV": 1.17, "neighbours_there_Å": "O 2.00, O 2.11, O 2.16, H 2.21, O 2.26", "guest_moves_Å": 4.5, "film's_largest_move_Å": 1.2, "lesser_sites_passed": 2}], "film's_bonds_changed_at_the_end": "none", "lasting_change_in_the_film_eV": -0.32}}, "cell 4": {"search": "95 pulls and 4 bands met 66 sites and 8 converged saddles, in 5,181 force calls, of which the last 3,765 gained little or nothing.", "barrier_eV": {"r²SCAN+rVV10": 2.09, "DD-PBE0": 2.08}, "r²SCAN": {"lowest_site": {"film's_bonds_changed": "none", "neighbours_Å": "O 2.00, O 2.08, O 2.12, O 2.14, O 2.16", "guest's_Bader_charge_e": 1.78, "cell's_moment_μB": 0, "film's_strain_energy_eV": 2.13}, "highest_top": {"distance_from_the_lowest_site_Å": 10.2, "film's_bonds_changed_since_then": "none", "guest's_Bader_charge_e": 1.78, "cell's_moment_μB": 0, "lowest_empty_level": {"over_the_film's_valence_edge_eV": 3.08, "share_on_the_guest": 0.26}, "film's_strain_energy_eV": 1.79}, "hops": [{"top_eV": 0.24, "top_is": "the highest point of a pull or a band, as no saddle converged", "next_site_eV": 0.05, "guest_moves_Å": 0.8, "film's_largest_move_Å": 1.3}, {"top_eV": 1.74, "neighbours_at_the_top_Å": "O 2.00, O 2.09, O 2.10, H 2.24, O 2.58", "next_site_eV": 0.73, "neighbours_there_Å": "O 2.04, O 2.08, O 2.09, O 2.13", "guest_moves_Å": 5.5, "film's_largest_move_Å": 1.5, "lesser_sites_passed": 3}, {"top_eV": 1.73, "top_is": "the highest point of a pull or a band, as no saddle converged", "neighbours_at_the_top_Å": "O 2.16, O 2.22, O 2.25, O 2.50", "next_site_eV": 1.07, "neighbours_there_Å": "O 2.09, O 2.09, O 2.11, O 2.18, O 2.24", "guest_moves_Å": 3.2, "film's_largest_move_Å": 1.2, "lesser_sites_passed": 1}, {"next_site_eV": 1.53, "guest_moves_Å": 3.3, "film's_largest_move_Å": 1.8, "lesser_sites_passed": 1}], "film's_bonds_changed_at_the_end": "none", "lasting_change_in_the_film_eV": 0.0}}}, "doubts": ["Some of these results are doubtful; see the notes after them."], "notes_on_the_results": {"doubts": ["The highest top in cell 2 is the highest point of a pull or a band, as no saddle converged, so it's rough, and more often too high than too low."]}, "run_times": ["further relaxations at one charge, in r²SCAN at the searches' cutoff, in our DFT code, 4 runs (145 atoms): 810 to 1,098 s each on 8 vCPUs (AMD EPYC).", "a stretch of the search for hops, in r²SCAN at the searches' cutoff, in our DFT code, 14 runs (145 atoms): 4 to 7,953 s each on 8 vCPUs (AMD EPYC, Intel Xeon).", "single points in r²SCAN, with the search for lower states, in our DFT code, 14 runs (144 to 145 atoms): 51 to 542 s each on 8 vCPUs (AMD EPYC, Intel Xeon).", "single points in r²SCAN, then r²SCAN+rVV10, then PBEsol, with the search for lower states, in our DFT code, 10 runs (145 atoms): 60 to 170 s each on 8 vCPUs (AMD EPYC, Intel Xeon).", "single points in HSE06, then DD-PBE0, with the search for lower states, in our DFT code, 5 runs (145 atoms): 14 to 22 s each on one H200.", "relaxations of the film with the guest taken out, in r²SCAN at the searches' cutoff, in our DFT code, 4 runs (144 atoms): 295 to 376 s each on 4 vCPUs (AMD EPYC, Intel Xeon).", "searches for saddles and their ends with a learned potential, and not DFT, 4 runs (145 atoms): 146 to 282 s each on one shared H100.", "saddles from proposed paths, in r²SCAN at the searches' cutoff, in our DFT code, 2 runs (145 atoms): 2,273 to 7,936 s each on 8 vCPUs (AMD EPYC).", "a stretch of the search for hops, in r²SCAN at the searches' cutoff, in our DFT code (145 atoms): 1,598 s on 16 vCPUs (AMD EPYC).", "single points in HSE06, then DD-PBE0, with the search for lower states, in our DFT code, 5 runs (145 atoms): 130 to 461 s each on 16 vCPUs (AMD EPYC, Intel Xeon)."]}